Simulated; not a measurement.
{"formula": "KSrCoCl5", "space_group": "C2/c", "property": "effective masses", "method": {"name": "r²SCAN+U+rVV10 without spin–orbit coupling or phonons, as the bare bands' conductivity masses, averaged over each edge's carriers at 300 K", "program": "The DFT code and BoltzTraP2 26.3.1"}, "notes": ["A carrier's mass is the harmonic mean over directions.", "The distance to the next band is the least at one k-point, among the states within 0.1 eV of the edge.", "A density-of-states mass is that of one band with both spins which would hold as many carriers.", "The moments are held in their order, which a real crystal may have lost at 300 K. Another order, even of nearly the same energy, can halve or double a heavy mass.", "These masses can depend strongly on the U, and with the same U two codes differed by a quarter in one of our tests. Real carriers in such a crystal may hop as small polarons, which are left out.", "Coordinates of k are in the reciprocal axes of the conventional cell.", "The remaining notes are on the crystal's structure and ground state.", "In our tests on five chlorides and bromides, the gap in r²SCAN with a U was up to 1.5 eV too narrow.", "r²SCAN+U+rVV10 can choose the wrong magnetic order, or give one to a crystal that really has none."], "caution": "Some of these results are doubtful; see the notes after them.", "values": {"electron_mass_mₑ": 16, "electron_masses_by_direction_mₑ": {"along b": 11, "at 16° from [101]": 17, "at 10° from [10−1]": 32}, "electron_density_of_states_mass_mₑ": 8.0, "effective_density_of_conduction_states_at_300_K_per_cm3": 5.7e+20, "conduction_bottom_at": "near k = (0.25, 1, −0.33)", "distance_to_the_next_conduction_band_of_its_spin_eV": 0.0, "distance_to_the_conduction_bottom_of_the_other_spin_eV": 1.43, "hole_mass_mₑ": 12, "hole_masses_by_direction_mₑ": {"at 10° from [101]": 8.8, "at 4° from [10−1]": 13, "along b": 18}, "hole_density_of_states_mass_mₑ": 8.2, "effective_density_of_valence_states_at_300_K_per_cm3": 5.9e+20, "valence_top_at": "near k = (0.25, 1, −0.33)", "distance_to_the_next_valence_band_of_its_spin_eV": 0.0, "distance_to_the_valence_top_of_the_other_spin_eV": 0.23}, "structure": {"cell": {"a": 8.877, "b": 12.066, "c": 9.766, "beta": 111.99}, "sites": [["K", "4e", 0, 0.3569, 0.25], ["Sr", "4a", 0, 0, 0], ["Co", "4e", 0, 0.6825, 0.25], ["Cl", "4e", 0, 0.1081, 0.25], ["Cl", "8f", 0.1338, 0.2088, 0.6419], ["Cl", "8f", 0.1637, 0.429, 0.9366]], "relaxed_in": "r²SCAN+U+rVV10 (U = 2.3 eV on Co)", "starting_structure": "a calculated one from the Alexandria database"}, "ground_state": {"method": "r²SCAN+U+rVV10", "program": "dft", "energy_above_hull_meV_per_atom": 73, "magnetic_order": "ferromagnetic", "kind_of_order_is_decided_in_this_method": false}, "notes_on_the_results": {"notes": ["The remaining notes are on the crystal's structure and ground state.", "The magnetic order is undecided, since the lowest states are too close to rank with confidence.", "The gap depends on the order: in r²SCAN+U+rVV10 and on the same k-points, another state, with opposed spins and no net moment, has a gap that is 0.09 eV wider."], "on_the_method": {"known_error": "We have no test on magnets or on bands as narrow as its electrons' and holes', whose masses depend strongly on the functional and the U, and whose real carriers often hop as small polarons."}}, "run_times": {"this_property": ["r²SCAN+U+rVV10 single point with band energies, 5 runs (16 atoms, 96 k-points, spin-polarised): from 23 s (bands at 2 k-points) to 2.0 min (bands at 228 k-points) on 16 vCPUs (Intel Xeon), summing to 6.1 min.", "BoltzTraP2, band interpolation and Boltzmann transport (16 atoms, 17 bands, 243 irreducible k-points): 5 s on 4 vCPUs (AMD EPYC).", "Together these used 98 vCPU-minutes."]}}